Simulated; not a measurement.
{"formula": "C11H11N3O2S", "space_group": "P-1", "property": "electric field gradients and quadrupole couplings", "method": {"name": "r²SCAN+rVV10", "program": "dft", "known_error": "In our tests on 74 crystals, 83 quadrupole couplings of various elements lay typically 10% from the measured ones, and within 25% four times in five, though small ones can be far off."}, "notes": ["The gradients are for atoms at rest. Vzz is the tensor's principal value of largest size. A coupling is the size of eQVzz/h, for the isotope's tabulated quadrupole moment Q (Stone, IAEA, INDC(NDS)-0833, 2021). A site's number counts its element's sites in the structure's order.", "Our tests had no ²H, and no ¹⁴N in a molecule. Where water or a CH₃, NH₃ or NH₄ group turns, a measured coupling is an average, and can be far smaller.", "The remaining notes are on the crystal's structure and ground state.", "In a crystal of molecules, the gap in r²SCAN+rVV10 was typically 35 to 45% narrower than by G₀W₀ in our tests."], "values": {"sites": {"C1": {"Vzz_1e21_V_per_m2": 2.57, "asymmetry": 0.07}, "C2": {"Vzz_1e21_V_per_m2": 3.72, "asymmetry": 0.54}, "C3": {"Vzz_1e21_V_per_m2": 4.15, "asymmetry": 0.61}, "C4": {"Vzz_1e21_V_per_m2": 1.94, "asymmetry": 0.66}, "C5": {"Vzz_1e21_V_per_m2": 3.25, "asymmetry": 0.15}, "C6": {"Vzz_1e21_V_per_m2": 2.61, "asymmetry": 0.17}, "C7": {"Vzz_1e21_V_per_m2": 2.53, "asymmetry": 0.19}, "C8": {"Vzz_1e21_V_per_m2": 3.36, "asymmetry": 0.24}, "C9": {"Vzz_1e21_V_per_m2": 0.76, "asymmetry": 0.39}, "C10": {"Vzz_1e21_V_per_m2": -2.09, "asymmetry": 0.11}, "C11": {"Vzz_1e21_V_per_m2": 3.52, "asymmetry": 0.19}, "H1": {"Vzz_1e21_V_per_m2": 2.82, "asymmetry": 0.08, "isotope": "2H", "quadrupole_coupling_size_MHz": 0.195, "highest_NQR_line_MHz": 0.15}, "H2": {"Vzz_1e21_V_per_m2": 2.86, "asymmetry": 0.04, "isotope": "2H", "quadrupole_coupling_size_MHz": 0.198, "highest_NQR_line_MHz": 0.151}, "H3": {"Vzz_1e21_V_per_m2": 2.85, "asymmetry": 0.06, "isotope": "2H", "quadrupole_coupling_size_MHz": 0.197, "highest_NQR_line_MHz": 0.151}, "H4": {"Vzz_1e21_V_per_m2": 2.76, "asymmetry": 0.06, "isotope": "2H", "quadrupole_coupling_size_MHz": 0.191, "highest_NQR_line_MHz": 0.146}, "H5": {"Vzz_1e21_V_per_m2": 2.77, "asymmetry": 0.06, "isotope": "2H", "quadrupole_coupling_size_MHz": 0.192, "highest_NQR_line_MHz": 0.146}, "H6": {"Vzz_1e21_V_per_m2": 2.79, "asymmetry": 0.04, "isotope": "2H", "quadrupole_coupling_size_MHz": 0.193, "highest_NQR_line_MHz": 0.146}, "H7": {"Vzz_1e21_V_per_m2": 2.67, "asymmetry": 0.05, "isotope": "2H", "quadrupole_coupling_size_MHz": 0.184, "highest_NQR_line_MHz": 0.141}, "H8": {"Vzz_1e21_V_per_m2": 2.85, "asymmetry": 0.07, "isotope": "2H", "quadrupole_coupling_size_MHz": 0.197, "highest_NQR_line_MHz": 0.151}, "H9": {"Vzz_1e21_V_per_m2": 2.74, "asymmetry": 0.03, "isotope": "2H", "quadrupole_coupling_size_MHz": 0.19, "highest_NQR_line_MHz": 0.144}, "H10": {"Vzz_1e21_V_per_m2": 2.22, "asymmetry": 0.28, "isotope": "2H", "quadrupole_coupling_size_MHz": 0.154, "highest_NQR_line_MHz": 0.126}, "H11": {"Vzz_1e21_V_per_m2": 2.78, "asymmetry": 0.03, "isotope": "2H", "quadrupole_coupling_size_MHz": 0.192, "highest_NQR_line_MHz": 0.146}, "O1": {"Vzz_1e21_V_per_m2": 11.3, "asymmetry": 0.11, "isotope": "17O", "quadrupole_coupling_size_MHz": 7.01, "highest_NQR_line_MHz": 2.1}, "O2": {"Vzz_1e21_V_per_m2": 12.0, "asymmetry": 0.09, "isotope": "17O", "quadrupole_coupling_size_MHz": 7.46, "highest_NQR_line_MHz": 2.23}, "N1": {"Vzz_1e21_V_per_m2": -8.75, "asymmetry": 0.02, "Vzz_axis": "at 56° to its shortest bond (to C)", "isotope": "14N", "quadrupole_coupling_size_MHz": 4.33, "highest_NQR_line_MHz": 3.26}, "N2": {"Vzz_1e21_V_per_m2": -7.62, "asymmetry": 0.05, "Vzz_axis": "at 55° to its shortest bond (to C)", "isotope": "14N", "quadrupole_coupling_size_MHz": 3.77, "highest_NQR_line_MHz": 2.88}, "N3": {"Vzz_1e21_V_per_m2": -8.53, "asymmetry": 0.52, "Vzz_axis": "at 90° to the line to its nearest atom, an H", "isotope": "14N", "quadrupole_coupling_size_MHz": 4.21, "highest_NQR_line_MHz": 3.71}, "S": {"Vzz_1e21_V_per_m2": 5.93, "asymmetry": 0.02, "isotope": "33S", "quadrupole_coupling_size_MHz": 9.95, "highest_NQR_line_MHz": 4.98}}}, "structure": {"cell": {"a": 5.868, "b": 7.742, "c": 11.929, "alpha": 83.46, "beta": 89.91, "gamma": 90.66}, "sites": [["C", "2i", 0.0696, 0.2665, 0.3819], ["C", "2i", 0.0941, 0.419, 0.3102], ["C", "2i", 0.119, 0.7441, 0.5471], ["C", "2i", 0.221, 0.4701, 0.6177], ["C", "2i", 0.2679, 0.1595, 0.9101], ["C", "2i", 0.2961, 0.7185, 0.0491], ["C", "2i", 0.3286, 0.1952, 0.0178], ["C", "2i", 0.3511, 0.7579, 0.1562], ["C", "2i", 0.3864, 0.7026, 0.8452], ["C", "2i", 0.4287, 0.1835, 0.8241], ["C", "2i", 0.4539, 0.7423, 0.9605], ["H", "2i", 0.1875, 0.1603, 0.3812], ["H", "2i", 0.099, 0.1122, 0.8923], ["H", "2i", 0.1261, 0.6701, 0.0333], ["H", "2i", 0.1566, 0.8587, 0.4888], ["H", "2i", 0.2346, 0.4378, 0.2504], ["H", "2i", 0.2163, 0.7514, 0.8236], ["H", "2i", 0.2243, 0.7443, 0.2231], ["H", "2i", 0.2061, 0.1723, 0.0864], ["H", "2i", 0.3808, 0.5618, 0.8417], ["H", "2i", 0.5061, 0.3552, 0.5537], ["H", "2i", 0.5036, 0.7618, 0.7806], ["O", "2i", 0.1293, 0.0741, 0.687], ["O", "2i", 0.4597, 0.9489, 0.3596], ["N", "2i", 0.0502, 0.4488, 0.6916], ["N", "2i", 0.2644, 0.6133, 0.5457], ["N", "2i", 0.3716, 0.3365, 0.612], ["S", "2i", 0.3571, 0.1434, 0.6863]], "relaxed_in": "r²SCAN+rVV10", "starting_structure": "a measured one from the Crystallography Open Database"}, "ground_state": {"method": "r²SCAN+rVV10", "program": "dft", "energy_above_hull_meV_per_atom": 236, "magnetic_order": "none"}, "notes_on_the_results": {"notes": ["By Löwdin's projections, N1's p orbital along the axis of Vzz holds 1.61 electrons, and the two across it 1.17 each on average; N2's p orbital along the axis of Vzz holds 1.56 electrons, and the two across it 1.19 each on average; N3's p orbital along the axis of Vzz holds 1.69 electrons, and the two across it 1.27 each on average. These counts move charge from anions to cations, so they compare only between sites with like neighbours, and to about 0.03 electron. In our tests such counts followed large changes of a gradient, but not always those of about 10%.", "The remaining notes are on the crystal's structure and ground state.", "Its volume ends 7% smaller than in the measured structure from which it began. The calculation leaves out thermal and zero-point expansion."]}, "run_times": {"this_property": ["r²SCAN+rVV10 single point with electric field gradients (56 atoms, 80 k-points): 24 s on 16 vCPUs (Intel Xeon).", "r²SCAN+rVV10 single point (56 atoms, 80 k-points): 19 s on 16 vCPUs (AMD EPYC).", "Together these used 11 vCPU-minutes."]}}